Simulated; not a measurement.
{"formula": "CaPt2In3", "space_group": "Pn-3m", "property": "orbital make-up of the electronic states", "method": {"name": "r²SCAN, with Löwdin's projections of the states", "program": "our DFT code", "known_error": "In our tests on 61 crystals, our DFT code and VASP agreed within 0.05 eV on a centre and 1 point on a share nine times in ten, but another choice of orbitals often changes a share by 10 to 60% of itself, and typically moves a centre by 0.1 eV, or by 0.3 for an early metal's d and 0.7 for a metal's p."}, "notes": ["Our DFT code projects the states on free atoms' orbitals, made orthogonal by Löwdin's method, and our own script averages over energy, so counts and shares are approximate.", "A shell's centre is the mean energy of the middle 80% of its filled states, over all its element's atoms, and its marks are the means around their 10% and 90% points. Its count includes its share of the bonds, so a formally empty shell has one too.", "Energies are from the Fermi level, and states are counted down to −12 eV, or −17 for In 5s and In 5p. A shell may have gaps between its marks, so its centre is a mean and needn't be a level. Weight in a distant band can pull a mark far out, and the centre too.", "Densities of states are of both spins, and are converged to about 5%, except beside narrow peaks and in dips. Those at the Fermi level are averaged over about 0.1 eV, so beside a steep edge they take in its tail.", "The rest of the states lies in shells that aren't named, such as most elements' outer s, or in no orbital, as between the atoms. Most metals' empty p shells aren't projected on, so their neighbours' counts and shares take in part of that weight.", "The empty d shell of Ca is projected on for the shares, and not for the counts.", "The d shell of Ca is wide enough to take in part of the neighbours' states, so its weight at the Fermi level can be too high.", "These states are calculated without spin–orbit coupling, which would split In 5p and Pt 5d."], "values": {"filled_shells": {"Pt 5d": {"electrons_per_atom": 9.2, "centre_eV": -3.34, "lower_mark_eV": -4.4, "upper_mark_eV": -2.4}, "In 5s": {"electrons_per_atom": 1.3, "centre_eV": -5.56, "lower_mark_eV": -8.1, "upper_mark_eV": -1.3}, "In 5p": {"electrons_per_atom": 2.0, "centre_eV": -3.14, "lower_mark_eV": -6.7, "upper_mark_eV": -0.4}}, "states_at_the_fermi_level_per_eV_per_atom": 0.57, "mean_states_per_eV_per_atom_in_ranges_from_the_fermi_level": {"−1.5 to 0 eV": 0.36, "−0.3 to 0 eV": 0.38, "0 to 0.3 eV": 0.48, "0 to 1.5 eV": 0.39}, "shares_at_the_fermi_level_percent": {"In 5p": 59, "Pt 5d": 12, "Ca 3d": 9, "In 5s": 9, "the rest": 10}, "states_at_the_fermi_level_per_eV_per_atom_of_its_element": {"Ca 3d": 0.32, "Pt 5d": 0.21, "In 5s": 0.1, "In 5p": 0.67}}, "structure": {"origin_choice": 2, "cell": {"a": 6.53}, "sites": [["Ca", "2a", 0.25, 0.25, 0.25], ["Pt", "4b", 0, 0, 0], ["In", "6d", 0.25, 0.75, 0.75]], "relaxed_in": "r²SCAN", "starting_structure": "a calculated one from the Alexandria database"}, "ground_state": {"method": "r²SCAN", "program": "our DFT code", "energy_above_hull_meV_per_atom": 77, "magnetic_order": "none"}, "notes_on_the_results": {"notes": ["Within 1.5 eV of the Fermi level the density of states, per eV and atom and averaged over about 0.1 eV, is highest (0.60) at +0.05 eV. It stays above half of that from −0.83 to +0.88 eV. Within 1.5 eV of the Fermi level it is lowest (0.23) at +1.05 eV."]}, "run_times": {"this_property": ["Our DFT code, r²SCAN single point with density of states, 2 runs (12 atoms, 6×6×6 k-mesh, 10×10×10 k-mesh for the density of states): 52 to 83 s each on 4 vCPUs (Intel Xeon).", "Of these, the runs added for the analysis of the shells (methods run: r²SCAN) used 3.5 vCPU-minutes.", "Of these, the runs added for the analysis of the Fermi level (methods run: r²SCAN) used 5.5 vCPU-minutes.", "A calculation may also rest on runs that weren't added for it."]}}